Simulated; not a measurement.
{"formula": "C8H6N2O2", "space_group": "P-1", "property": "refractive index and optical absorption", "method": {"name": "r²SCAN+rVV10 by independent particles, moved to HSE06's gap, without excitons, local fields, phonons or spin–orbit coupling", "program": "dft", "known_error": "In our tests on three crystals of molecules or rare-gas atoms the refractive index was 6 to 9% too high, partly because their relaxed cells are denser than the measured ones."}, "notes": ["Local fields, which are strong in a molecule or a molecular ion, would lower the index most along its bonds, and can halve the birefringence, though they hardly changed a carbonate's.", "The onsets rest on HSE06's gap, which is too narrow in such crystals, and leave out excitons, which lower a real edge and so take back much of that error, or reverse it. In our two tests, that gap lay 0.3 and 0.4 eV above the measured edge of absorption.", "Coordinates of k are in the reciprocal axes of the conventional cell.", "The remaining notes are on the crystal's structure and ground state.", "In a crystal of molecules, the gap in r²SCAN+rVV10 was typically 35 to 45% narrower than by G₀W₀ in our tests."], "values": {"refractive_index_at_long_wavelengths": 1.92, "electronic_permittivity": 3.78, "refractive_index_at_589_nm": 2.08, "refractive_index_at_589_nm_by_polarisation": {"at 28° from a": 1.54, "at 11° from b": 1.99, "at 14° from c": 2.71}, "birefringence_at_long_wavelengths": 0.789, "birefringence_at_589_nm": 1.163, "abbe_number": 5.0, "onset_of_direct_absorption_at_1_per_μm_eV": 2.87, "onset_above_band_gap_eV": 0.06, "onset_of_direct_absorption_at_10_per_μm_eV": 2.94, "direct_absorption_at_589_nm_per_μm": 0, "efficiency_of_an_ideal_solar_cell_0.5_μm_thick_by_direct_absorption_percent": 6.0}, "structure": {"cell": {"a": 3.684, "b": 9.792, "c": 10.125, "alpha": 103.92, "beta": 96.42, "gamma": 98.84}, "sites": [["C", "2i", 0.1066, 0.3015, 0.1667], ["C", "2i", 0.2141, 0.1719, 0.127], ["C", "2i", 0.1981, 0.2757, 0.9521], ["C", "2i", 0.2232, 0.3303, 0.8365], ["C", "2i", 0.2708, 0.1546, 0.9891], ["C", "2i", 0.303, 0.2661, 0.7104], ["C", "2i", 0.3541, 0.3561, 0.6114], ["C", "2i", 0.3523, 0.1227, 0.6757], ["H", "2i", 0.0283, 0.3599, 0.2604], ["H", "2i", 0.182, 0.4398, 0.8497], ["H", "2i", 0.2496, 0.0999, 0.191], ["H", "2i", 0.3598, 0.066, 0.9235], ["H", "2i", 0.4923, 0.8042, 0.5343], ["H", "2i", 0.4607, 0.6337, 0.5655], ["O", "2i", 0.098, 0.3661, 0.0638], ["O", "2i", 0.3041, 0.4813, 0.6436], ["N", "2i", 0.3917, 0.0045, 0.6468], ["N", "2i", 0.4596, 0.2974, 0.4919]], "relaxed_in": "r²SCAN+rVV10", "starting_structure": "a measured one from the Crystallography Open Database"}, "ground_state": {"method": "r²SCAN+rVV10", "program": "dft", "energy_above_hull_meV_per_atom": 299, "magnetic_order": "none"}, "notes_on_the_results": {"notes": ["Every transition is moved up by 0.63 eV, which makes the least direct gap 2.81 eV, as in HSE06. That is also its band gap.", "The transition across r²SCAN+rVV10's least direct gap, at the zone-boundary point k = (0, 0, 0.5), is forbidden or nearly so: its Kane energy 2|p|²/m is under 0.01 eV. The first transition at that point whose mean Kane energy is 1 eV or more lies 0.15 eV higher.", "Some polarisation reaches 1 per μm at 2.83 eV, but from 3.73 to 3.90 eV none does, and only at 4.25 eV do they all. The first polarisation lies at 27° from c and the last at 34° from a, 90° apart. In between, the strongest absorption falls back to 0.00 per μm, at 3.76 eV.", "Up to 10 eV, the mean ε₂, smoothed by 0.1 eV, has 5 peaks, of which the lowest in energy and the most prominent are 7.2 at 3.4 eV, 2.4 at 5.5 eV, 3.1 at 7.1 eV and 2.4 at 8.7 eV.", "The mean indices, the absorption, its onsets and the efficiency are from n and k averaged over the three principal polarisations, whose permittivities are the eigenvalues of the complex tensor. The electronic permittivity is the mean of those eigenvalues in the static limit, and so needn't be the mean index squared.", "Sunlight (AM1.5G) offers 3.0 mA/cm² above the band gap of 2.81 eV, of which a film 500 nm thick on a mirror, with no reflection at its front, absorbs 2.6. With only the radiative loss of a perfect absorber with that gap, a film's efficiency would be 6.0%.", "At photon energies where a polarisation has a negative ε₁ and an ε₂ under 0.05, it reflects light and hardly absorbs it, so its k counts as zero in the absorption, the onsets and the efficiency.", "The remaining notes are on the crystal's structure and ground state.", "Its volume ends 9% smaller than in the measured structure from which it began. The calculation leaves out thermal and zero-point expansion."]}, "run_times": {"this_property": ["HSE06 single point with band energies (36 atoms, 24 k-points, bands at 4 k-points): 34 s on 16 vCPUs (Intel Xeon).", "r²SCAN+rVV10 single point with independent-particle optics (36 atoms, 64 k-points, 146 bands, k·p interpolation between the k-points): 44 s on 16 vCPUs (Intel Xeon).", "r²SCAN+rVV10 single point with independent-particle optics (36 atoms, 64 k-points, 1 k-point for the optics, 47 empty bands): 11 s on 16 vCPUs (AMD EPYC).", "Together these used 24 vCPU-minutes."]}}